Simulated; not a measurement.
{"formula": "CeRu2Si2", "space_group": "I4/mmm", "property": "formation and cohesive energy", "units": {"formation energy": "eV per atom", "cohesive energy": "eV per atom"}, "notes": ["The measured volume is a single paper's, mostly at room temperature, and other papers' can differ from it by 1 or 2%.", "These energies are for 0 K, without zero-point motion, and without spin–orbit coupling unless their method names it.", "The starting structure is a measured one from the Crystallography Open Database, with 5 atoms in the primitive cell.", "Each ground state has the lowest of a few collinear magnetic orders, which needn't be the real crystal's.", "A method without structure_from relaxed the crystal itself. Its time sums all of its runs on this crystal, with any search of magnetic orders. A method with structure_from starts from that ground state, whose runs its time leaves out, and so does one with relaxed_again_from, which then relaxes the crystal by its own method. Runs on elements and free atoms, which many crystals share, are mostly left out too. Machines differ, so like runs' times can differ severalfold. K-points are counted before symmetry."], "calculated": {"the local density approximation": [{"method": "LDA", "program": "our DFT code", "notes": ["Its PAW files were made for PBE, and in tests two programs' LDA formation energies typically differed by 0.01 eV per atom, and by 0.02 in oxides."], "values": {"formation energy": -0.851}, "volume_above_measured_percent": -5.2, "magnetic_order": "none", "vCPU_hours": 0.29, "longest_run": "Our DFT code, LDA single point (10 atoms, 216 k-points, spin-polarised, light settings): 48 s on 4 vCPUs (Intel Xeon)"}], "GGAs": [{"method": "AM05", "program": "VASP 6.6.1", "values": {"formation energy": -0.88}, "volume_above_measured_percent": -3.8, "magnetic_order": "none"}, {"method": "BLYP", "program": "our DFT code", "values": {"formation energy": -0.784}, "volume_above_measured_percent": 5.9, "magnetic_order": "ferromagnetic, undecided", "vCPU_hours": 0.41, "longest_run": "Our DFT code, BLYP single point (20 atoms, 98 k-points, spin-polarised, light settings): 78 s on 4 vCPUs (AMD EPYC)"}, {"method": "PBE", "program": "our DFT code", "values": {"formation energy": -0.865}, "volume_above_measured_percent": -0.3, "magnetic_order": "antiferromagnetic, undecided", "vCPU_hours": 2.4, "longest_run": "Our DFT code, PBE single point (5 atoms, 1,125 k-points, spin-polarised): 64 s on 16 vCPUs (AMD EPYC)"}, {"method": "PBEsol", "program": "our DFT code", "values": {"formation energy": -0.869}, "volume_above_measured_percent": -3.4, "magnetic_order": "antiferromagnetic, undecided", "vCPU_hours": 1.1, "longest_run": "Our DFT code, PBEsol single point (10 atoms, 576 k-points, spin-polarised): 43 s on 4 vCPUs (AMD EPYC)"}, {"method": "revPBE", "program": "our DFT code", "values": {"formation energy": -0.864}, "volume_above_measured_percent": 1.0, "magnetic_order": "antiferromagnetic, undecided", "vCPU_hours": 2.1, "longest_run": "Our DFT code, revPBE single point (10 atoms, 576 k-points, spin-polarised): 64 s on 16 vCPUs (Intel Xeon)"}, {"method": "RPBE", "program": "our DFT code", "values": {"formation energy": -0.864}, "volume_above_measured_percent": 1.5, "magnetic_order": "antiferromagnetic, undecided", "vCPU_hours": 0.59, "longest_run": "Our DFT code, RPBE single point (10 atoms, 576 k-points, spin-polarised): 53 s on 4 vCPUs (AMD EPYC)"}], "GGAs with dispersion forces": [{"method": "PBE+D3", "program": "our DFT code", "values": {"formation energy": -0.881}, "volume_above_measured_percent": -3.5, "magnetic_order": "antiferromagnetic, undecided", "vCPU_hours": 1.8, "longest_run": "Our DFT code, PBE+D3 single point (10 atoms, 576 k-points, spin-polarised): 92 s on 4 vCPUs (AMD EPYC)"}, {"method": "revPBE+D3", "program": "our DFT code", "values": {"formation energy": -0.892}, "volume_above_measured_percent": -4.9, "magnetic_order": "antiferromagnetic, undecided", "vCPU_hours": 1.4, "longest_run": "Our DFT code, revPBE+D3 single point (10 atoms, 576 k-points, spin-polarised): 1.8 min on 4 vCPUs (AMD EPYC)"}, {"method": "vdW-DF-cx", "program": "VASP 6.6.1", "values": {"formation energy": -0.841}, "volume_above_measured_percent": -2.7, "magnetic_order": "none"}, {"method": "vdW-DF2", "program": "VASP 6.6.1", "values": {"formation energy": -0.733}, "volume_above_measured_percent": 8.6, "magnetic_order": "ferromagnetic"}], "meta-GGAs": [{"method": "MS2", "program": "VASP 6.6.1", "notes": ["In our tests on magnetic metals, MS2's runs in VASP on one structure settled in states up to 0.17 eV per atom apart."], "values": {"formation energy": -0.786}, "volume_above_measured_percent": -2.2, "magnetic_order": "ferromagnetic, undecided"}, {"method": "OFR2", "program": "VASP 6.6.1", "notes": ["In our tests this functional took one or more elements, which it isn't run on, to energies that seem too low by over 0.1 eV per atom. A compound could do the same."], "values": {"formation energy": -0.85}, "volume_above_measured_percent": -2.5, "magnetic_order": "none"}, {"method": "revTPSS", "program": "VASP 6.6.1", "notes": ["In our tests this functional took one or more elements, which it isn't run on, to energies that seem too low by over 0.1 eV per atom. A compound could do the same."], "values": {"formation energy": -0.889}, "volume_above_measured_percent": -3.1, "magnetic_order": "antiferromagnetic, undecided"}, {"method": "r²SCAN", "program": "our DFT code", "values": {"formation energy": -0.944, "cohesive energy": 6.12}, "volume_above_measured_percent": 0.0, "magnetic_order": "ferromagnetic", "vCPU_hours": 3.8, "longest_run": "Our DFT code, r²SCAN single point (20 atoms, 432 k-points, spin-polarised): 8.6 min on 16 vCPUs (AMD EPYC)"}, {"method": "r²SCAN", "program": "VASP 6.6.1", "values": {"formation energy": -0.944, "cohesive energy": 6.13}, "volume_above_measured_percent": 0.0, "magnetic_order": "ferromagnetic"}, {"method": "r²SCAN+D3", "program": "our DFT code", "values": {"formation energy": -0.948}, "volume_above_measured_percent": -1.6, "magnetic_order": "ferromagnetic", "vCPU_hours": 5.0, "longest_run": "Our DFT code, r²SCAN+D3 single point (20 atoms, 432 k-points, spin-polarised): 7.5 min on 16 vCPUs (AMD EPYC)"}, {"method": "r²SCAN+D4", "program": "our DFT code", "values": {"formation energy": -0.952}, "volume_above_measured_percent": -1.0, "magnetic_order": "ferromagnetic", "vCPU_hours": 7.5, "longest_run": "Our DFT code, r²SCAN+D4 single point (20 atoms, 288 k-points, spin-polarised): 8.9 min on 32 vCPUs (AMD EPYC)"}, {"method": "r²SCAN+rVV10", "program": "our DFT code", "values": {"formation energy": -0.93, "cohesive energy": 6.4}, "volume_above_measured_percent": -1.0, "magnetic_order": "ferromagnetic", "vCPU_hours": 2.9, "longest_run": "Our DFT code, r²SCAN+rVV10 single point (20 atoms, 144 k-points, spin-polarised, light settings): 3.2 min on 16 vCPUs (AMD EPYC)"}, {"method": "SCAN", "program": "VASP 6.6.1", "values": {"formation energy": -0.957}, "volume_above_measured_percent": -1.9, "magnetic_order": "ferromagnetic"}], "hybrid functionals": [{"method": "B3LYP", "program": "our DFT code", "notes": ["Elemental Ce has several states of the f electrons in B3LYP, and we haven't checked that the lowest is found. So a formation energy is less sure than usual."], "values": {"formation energy": -0.988}, "volume_above_measured_percent": 5.8, "magnetic_order": "ferromagnetic, undecided", "vCPU_hours": 22, "longest_run": "Our DFT code, B3LYP relaxation (10 atoms, 108 k-points, spin-polarised, 6 steps): 27 min on 16 vCPUs (AMD EPYC)", "notes_on_the_results": {"notes": ["Its formation energy is from double hcp Ce (space group P6_3/mmc, ferromagnetic in the lowest state that our search found in B3LYP; B3LYP puts this form 18 meV per atom lower than fcc Ce), hcp Ru (space group P6_3/mmc) and Si (space group Fd-3m)."]}}, {"method": "HSE06", "program": "our DFT code", "notes": ["Elemental Ce has several states of the f electrons in HSE06, and we haven't checked that the lowest is found. So a formation energy is less sure than usual."], "values": {"formation energy": -1.073}, "volume_above_measured_percent": 0.9, "magnetic_order": "antiferromagnetic, undecided", "vCPU_hours": 16, "longest_run": "Our DFT code, HSE06 relaxation (10 atoms, 108 k-points, spin-polarised, 6 steps): 23 min on 16 vCPUs (AMD EPYC)", "notes_on_the_results": {"notes": ["Its formation energy is from distorted fcc Ce (space group I4/mmm, ferromagnetic in the lowest state that our search found in HSE06), hcp Ru (space group P6_3/mmc) and Si (space group Fd-3m)."]}}, {"method": "HSE06+D3", "program": "our DFT code", "notes": ["Elemental Ce has several states of the f electrons in HSE06+D3, and we haven't checked that the lowest is found. So a formation energy is less sure than usual."], "values": {"formation energy": -1.124}, "volume_above_measured_percent": -3.9, "magnetic_order": "antiferromagnetic, undecided", "vCPU_hours": 13, "longest_run": "Our DFT code, HSE06+D3 relaxation (10 atoms, 108 k-points, spin-polarised, 6 steps): 16 min on 16 vCPUs (AMD EPYC)", "notes_on_the_results": {"notes": ["Its formation energy is from distorted fcc Ce (space group I4/mmm, ferromagnetic in the lowest state that our search found in HSE06+D3), hcp Ru (space group P6_3/mmc) and Si (space group Fd-3m)."]}}, {"method": "HSEsol", "program": "our DFT code", "notes": ["Elemental Ce has several states of the f electrons in HSEsol, and we haven't checked that the lowest is found. So a formation energy is less sure than usual."], "values": {"formation energy": -1.086}, "volume_above_measured_percent": -1.4, "magnetic_order": "antiferromagnetic, undecided", "vCPU_hours": 16, "longest_run": "Our DFT code, HSEsol relaxation (10 atoms, 108 k-points, spin-polarised, 5 steps): 21 min on 16 vCPUs (AMD EPYC)", "notes_on_the_results": {"notes": ["Its formation energy is from fcc Ce (space group Fm-3m, ferromagnetic in the lowest state that our search found in HSEsol), hcp Ru (space group P6_3/mmc) and Si (space group Fd-3m)."]}}, {"method": "PBE0", "program": "our DFT code", "notes": ["Elemental Ce has several states of the f electrons in PBE0, and we haven't checked that the lowest is found. So a formation energy is less sure than usual."], "values": {"formation energy": -1.1}, "volume_above_measured_percent": 1.0, "magnetic_order": "antiferromagnetic, undecided", "vCPU_hours": 28, "longest_run": "Our DFT code, PBE0 relaxation (10 atoms, 108 k-points, spin-polarised, 6 steps): 53 min on 16 vCPUs (AMD EPYC)", "notes_on_the_results": {"notes": ["Its formation energy is from double hcp Ce (space group P6_3/mmc, ferromagnetic in the lowest state that our search found in PBE0; PBE0 puts this form 16 meV per atom lower than fcc Ce), hcp Ru (space group P6_3/mmc) and Si (space group Fd-3m)."]}}, {"method": "r²SCAN0", "program": "our DFT code", "notes": ["Elemental Ce has several states of the f electrons in r²SCAN0, and we haven't checked that the lowest is found. So a formation energy is less sure than usual."], "values": {"formation energy": -1.18}, "volume_above_measured_percent": 1.1, "magnetic_order": "antiferromagnetic", "vCPU_hours": 23, "longest_run": "Our DFT code, r²SCAN0 relaxation (10 atoms, 108 k-points, spin-polarised, 5 steps): 24 min on 16 vCPUs (AMD EPYC)", "notes_on_the_results": {"notes": ["Its formation energy is from distorted fcc Ce (space group I4/mmm, ferromagnetic in the lowest state that our search found in r²SCAN0), hcp Ru (space group P6_3/mmc) and Si (space group Fd-3m)."]}}, {"method": "r²SCANh", "program": "our DFT code", "notes": ["Elemental Ce has several states of the f electrons in r²SCANh, and we haven't checked that the lowest is found. So a formation energy is less sure than usual."], "values": {"formation energy": -1.054}, "volume_above_measured_percent": 1.2, "magnetic_order": "antiferromagnetic, undecided", "vCPU_hours": 13, "longest_run": "Our DFT code, r²SCANh relaxation (10 atoms, 108 k-points, spin-polarised, 7 steps): 22 min on 16 vCPUs (AMD EPYC)", "notes_on_the_results": {"notes": ["Its formation energy is from double hcp Ce (space group P6_3/mmc, ferrimagnetic in the lowest state that our search found in r²SCANh; r²SCANh puts this form 228 meV per atom lower than fcc Ce), hcp Ru (space group P6_3/mmc) and Si (space group Fd-3m)."]}}]}, "without_a_value": [{"methods": ["optB86b-vdW in VASP", "vdW-DF3-opt2 in VASP", "LAK in VASP"], "why": "It gave no result. The electrons settled in another state when the bands were calculated."}]}